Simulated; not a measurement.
{"subject": "A step of wet etching: the Si–O bond of Si(OPO(OH)₂)(OSiH₃)₂–OSiH₃, attacked in water by F⁻, with 3 further water molecules", "context": "The cluster is a free molecule that stands for one site of SiO₂, with no lattice to hold it. The etchant is met in ammonium fluoride and buffered HF. Clusters and etchants are crossed systematically, so this needn't be a workable etch, and one step's rate isn't a film's etch rate.", "cluster_smiles": "O=P(O)(O)O[Si:1](O[SiH3])(O[SiH3])[O:2][SiH3]", "etchant_smiles": "[F-:3]", "numbered_atoms": "1 is the centre, 2 leaves it, and 3 or an atom like it attacks. Protons on N, O, S and halogens are free to move, so the names are of the starting forms.", "total_charge": -1, "method": {"search": "A learned potential (OrbMol-v2), with a correction for the solvent that we fitted to DFT, searched at random for the complexes, intermediates and saddles, with protons passing directly or by way of the other molecules. It kept only paths on which the named etchant breaks the named bond, though a water may bind the centre too, and which leave the cluster's other bonds whole. So an attack by another of the molecules, on another bond or on a capping group may be faster. Most of that search ran on a quicker network that we taught to copy the potential, which then refined the lowest. All structures are closed shells, so no path by way of radicals, or of the solid's own electrons and holes, was searched.", "structures_and_vibrations": "B3LYP-D4 in PySCF, in a C-PCM continuum of water with SMD's radii (but at least 2 Å for metals), then converged the lowest candidates, followed each saddle downhill to both its ends by relaxations in short steps, and gave the vibrations, by differences of its forces. Its basis is def2-SVP on H to F, and def2-TZVP on heavier atoms without the main groups' f functions, with diffuse functions on N, chalcogens and halogens. Every structure, vibration and energy here is from DFT or beyond. ", "energies": "Final energies are single points by PySCF, in the def2-TZVPD basis with density fitting, in SMD's continuum of water at 25 °C, with SMD18's radii for Br and I and at least 2 Å for each metal. Elements past Kr have def2's scalar-relativistic core potentials, and there is no other relativity, no spin–orbit coupling and no counterpoise correction. The second continuum is C-PCM, with 1.2 times the van der Waals radii (1.32 Å for H, and at least 2.4 Å for metals) and no surface tensions. The values in a vacuum are on the same structures. There most ions with two or more negative charges don't bind their last electrons, which only the basis holds in. CCSD(T) is a composite estimate of its basis limit in a vacuum, with ωB97M-V's solvation energy added: Hartree–Fock in quadruple zeta, MP2's correlation extrapolated from triple and quadruple zeta (both by PySCF), and Psi4's DLPNO-CCSD(T) less its local MP2 in triple zeta, with its normal cut-offs, but for a tight one on pairs and looser ones on triples. The bases are jun-cc-pV(n+d)Z for H, B to F and Al to Cl, cc-pwCVnZ for the d block, and aug-cc-pwCVnZ less its highest diffuse shell for the heavier p block, with core potentials from Cu on. The d block's outer cores and the heavier p block's d shells are correlated, and other cores are frozen. On 14 small reactions of ours, the local approximation was 0.014 eV (0.6% of their mean size) from canonical CCSD(T) on average, and at most 0.04 eV (3%), and bound every complex a little too weakly.", "charges_and_bond_orders": "Charges, Wiberg's bond orders (both in intrinsic atomic orbitals) and frontier levels are ωB97M-V's in SMD. Atoms are numbered by their lines in that point's own structure, and angles are in degrees.", "free_energies": "A free energy adds to each method's energy the zero-point and thermal terms of a rigid rotor and harmonic oscillator, with Grimme's free-rotor entropy for soft modes, at 1 mol/L. Each state is the lowest arrangement that was found for it, with no symmetry number or entropy of conformers, so values are for one bond. Changes of conformer and of hydrogen bonds, the moves of protons away from an intermediate's centre or within the reactants' and products' complexes, and a metal's uptake of water are all taken to be fast.", "barriers_and_rates": "The barrier is the largest rise in free energy along the path, from the separate reactants, their complex, or any intermediate that is reached before that rise's top. B3LYP-D4, with estimated thermal terms, judges which minima off the path are so reached. But where such a minimum seemed deep enough to raise the barrier, and its way in lay within about 30 kJ/mol of that top, ωB97M-V at 25 °C settles it for all methods. Every method's barrier is along the path that is lowest by ωB97M-V, which needn't be its own lowest. Rates are Eyring's, with no tunnelling or recrossing. The continuum is that of pure water at 25 °C at every temperature, which is a rough stand-in for a hot or concentrated bath, and its own entropy is counted in the energy. Bringing molecules together costs a gas's entropy here, so a barrier from the separate reactants probably grows too fast with temperature, by roughly 15 kJ/mol in 100 K, and these rates give no reliable activation energy."}, "known_errors": "These calculations missed their check against measurements, in every method. On 31 measured rates of molecules in water, ωB97M-V's barriers are 13 kJ/mol (17%) off on average, which is over a hundredfold in rate. It orders 49 of 53 clearly different pairs of molecules' rates rightly, but its differences are about as far off as the measured ones are large. Against 19 etch rates of Si, Ge and their compounds, each taken as one site's barrier, it's 27 kJ/mol (30%) off, and orders only 16 of 21 clear pairs rightly, so it doesn't predict selectivities. Its 22 activation energies are 30 kJ/mol (51%) too low on average. No molecule tested an oxidation, fluoride's attack on Si, or any bond of Si or Ge but Si–O, and nothing tested HfO₂, ZrO₂, a low-k film or any III–V compound but AlN. For Si–O bonds, ωB97M-V's barriers are 13 kJ/mol (19%) too high on average for four methylsiloxanes with H₃O⁺ and OH⁻, but 30 (30%) too low against six etch rates of silica. In our own tests, three new searches in place of the one, with an earlier and less thorough way of following them up, moved 102 barriers by 4 kJ/mol (6%) on average, 13 of them by over 10, and by at most 26. Converging and vibrating the structures again in a triple-zeta basis on every atom moved 21 smaller cases' barriers by 1.2 kJ/mol (1.4%) on average, and by at most 4. The forces leave out the grid's response. Adding it, on a finer grid, moved 34 structures' free energies by 0.3 kJ/mol on average (0.4% of a typical barrier), and by at most 3.", "separate_reactants": {"about": "The zero of every level is the cluster alone at 1 mol/L, and the etchant together with its waters at 1 mol/L, each in the continuum.", "cluster": {"centre": "Si6", "centre's_charge": 1.96, "centre's_neighbours": [{"atoms": "Si6–O11", "group": "O(Si), which leaves", "length_ang": 1.607, "bond_order": 0.76, "charge": -1.01, "hydrogen_bonds_accepted": 0}, {"atoms": "Si6–O5", "group": "O(P)", "length_ang": 1.663, "bond_order": 0.63, "charge": -0.97, "hydrogen_bonds_accepted": 0, "angle_from_the_leaving_atom": 109}, {"atoms": "Si6–O7", "group": "O(Si)", "length_ang": 1.601, "bond_order": 0.77, "charge": -1.01, "hydrogen_bonds_accepted": 0, "angle_from_the_leaving_atom": 110}, {"atoms": "Si6–O9", "group": "O(Si)", "length_ang": 1.608, "bond_order": 0.75, "charge": -1.01, "hydrogen_bonds_accepted": 0, "angle_from_the_leaving_atom": 112}], "highest_filled_eV": -11.178, "lowest_empty_eV": 0.63}, "etchant_with_its_waters": {"molecules": "F⁻ + 3 H₂O", "highest_filled_eV": -11.043, "imaginary_modes_counted_as_real_per_cm": ["44i"]}}, "mechanism": "associative: the centre takes a new group, and the bond breaks afterwards", "lowest_path_found": [{"point": "the reactants' complex", "molecules": "Si₄H₁₀PO₇⁻ + HF + 3 H₂O", "free_energy_at_25_C_kJ_per_mol": {"ωB97M-V": -18.1, "PBE0-D3(BJ)": -26.5, "r²SCAN-D4": -28.4, "LC-ωPBE-D3(BJ)": -16.6, "ωB97M-V in C-PCM": -23.6}, "energy_without_thermal_terms_by_ωB97M-V_kJ_per_mol": -89.7, "centre": "Si6", "centre's_charge": 1.95, "centre's_neighbours": [{"atoms": "Si6–O11", "group": "O(Si), which leaves", "length_ang": 1.604, "bond_order": 0.76, "charge": -1.01, "hydrogen_bonds_accepted": 0}, {"atoms": "Si6–O5", "group": "O(P)", "length_ang": 1.631, "bond_order": 0.7, "charge": -0.98, "hydrogen_bonds_accepted": 0, "angle_from_the_leaving_atom": 111}, {"atoms": "Si6–O7", "group": "O(Si)", "length_ang": 1.611, "bond_order": 0.75, "charge": -1.01, "hydrogen_bonds_accepted": 0, "angle_from_the_leaving_atom": 111}, {"atoms": "Si6–O9", "group": "O(Si)", "length_ang": 1.627, "bond_order": 0.72, "charge": -1.0, "hydrogen_bonds_accepted": 1, "angle_from_the_leaving_atom": 109}]}, {"point": "saddle 1", "what": "Between the two ends of its descents, Si6–F13 forms and H29 moves from F13 to O4.", "unstable_mode_per_cm": "164i", "that_mode_mostly_changes": ["Si6–F13", "F13–H29"], "free_energy_at_25_C_kJ_per_mol": {"ωB97M-V": 1.1, "PBE0-D3(BJ)": 3.1, "r²SCAN-D4": -9.1, "LC-ωPBE-D3(BJ)": 10.2, "ωB97M-V in C-PCM": -10.4}, "energy_without_thermal_terms_by_ωB97M-V_kJ_per_mol": -84.8, "centre": "Si6", "centre's_charge": 1.9, "centre's_neighbours": [{"atoms": "Si6–O11", "group": "O(Si), which leaves", "length_ang": 1.678, "bond_order": 0.63, "charge": -1.01, "hydrogen_bonds_accepted": 1}, {"atoms": "Si6–O5", "group": "O(P)", "length_ang": 1.663, "bond_order": 0.65, "charge": -0.97, "hydrogen_bonds_accepted": 0, "angle_from_the_leaving_atom": 96}, {"atoms": "Si6–O7", "group": "O(Si)", "length_ang": 1.631, "bond_order": 0.73, "charge": -1.0, "hydrogen_bonds_accepted": 0, "angle_from_the_leaving_atom": 98}, {"atoms": "Si6–O9", "group": "O(Si)", "length_ang": 1.628, "bond_order": 0.74, "charge": -1.0, "hydrogen_bonds_accepted": 0, "angle_from_the_leaving_atom": 100}, {"atoms": "Si6–F13", "group": "F", "length_ang": 2.181, "bond_order": 0.22, "charge": -0.64, "hydrogen_bonds_accepted": 1, "angle_from_the_leaving_atom": 179}], "other_changing_bonds": [{"atoms": "O4–H29", "length_ang": 1.027, "bond_order": 0.65}, {"atoms": "F13–H29", "length_ang": 1.467, "bond_order": 0.18}]}, {"point": "intermediate 1", "what": "an adduct", "molecules": "Si₄H₁₁PO₇F⁻ + 3 H₂O", "free_energy_at_25_C_kJ_per_mol": {"ωB97M-V": -25.1, "PBE0-D3(BJ)": -20.5, "r²SCAN-D4": -32.5, "LC-ωPBE-D3(BJ)": -15.0, "ωB97M-V in C-PCM": -30.1}, "energy_without_thermal_terms_by_ωB97M-V_kJ_per_mol": -110.6, "centre": "Si6", "centre's_charge": 1.89, "centre's_neighbours": [{"atoms": "Si6–O11", "group": "O(Si), which leaves", "length_ang": 1.677, "bond_order": 0.65, "charge": -0.99, "hydrogen_bonds_accepted": 1}, {"atoms": "Si6–O5", "group": "O(P)", "length_ang": 1.776, "bond_order": 0.51, "charge": -0.99, "hydrogen_bonds_accepted": 0, "angle_from_the_leaving_atom": 89}, {"atoms": "Si6–O7", "group": "O(Si)", "length_ang": 1.658, "bond_order": 0.69, "charge": -1.01, "hydrogen_bonds_accepted": 0, "angle_from_the_leaving_atom": 120}, {"atoms": "Si6–O9", "group": "O(Si)", "length_ang": 1.659, "bond_order": 0.69, "charge": -1.01, "hydrogen_bonds_accepted": 0, "angle_from_the_leaving_atom": 119}, {"atoms": "Si6–F13", "group": "F", "length_ang": 1.766, "bond_order": 0.44, "charge": -0.62, "hydrogen_bonds_accepted": 0, "angle_from_the_leaving_atom": 89}]}, {"point": "saddle 2", "what": "Between the two ends of its descents, Si6–O11 breaks and H18 moves from O4 to O11.", "unstable_mode_per_cm": "356i", "that_mode_mostly_changes": ["O4–H18", "O11–H18"], "free_energy_at_25_C_kJ_per_mol": {"ωB97M-V": -1.0, "PBE0-D3(BJ)": -4.7, "r²SCAN-D4": -14.5, "LC-ωPBE-D3(BJ)": 3.9, "ωB97M-V in C-PCM": -11.6}, "energy_without_thermal_terms_by_ωB97M-V_kJ_per_mol": -77.8, "centre": "Si6", "centre's_charge": 1.92, "centre's_neighbours": [{"atoms": "Si6–O11", "group": "OH(Si), which leaves", "length_ang": 1.933, "bond_order": 0.38, "charge": -0.89, "hydrogen_bonds_accepted": 0}, {"atoms": "Si6–O5", "group": "O(P)", "length_ang": 1.665, "bond_order": 0.66, "charge": -0.98, "hydrogen_bonds_accepted": 0, "angle_from_the_leaving_atom": 89}, {"atoms": "Si6–O7", "group": "O(Si)", "length_ang": 1.639, "bond_order": 0.72, "charge": -1.01, "hydrogen_bonds_accepted": 0, "angle_from_the_leaving_atom": 89}, {"atoms": "Si6–O9", "group": "O(Si)", "length_ang": 1.645, "bond_order": 0.69, "charge": -1.0, "hydrogen_bonds_accepted": 0, "angle_from_the_leaving_atom": 86}, {"atoms": "Si6–F13", "group": "F", "length_ang": 1.7, "bond_order": 0.5, "charge": -0.6, "hydrogen_bonds_accepted": 1, "angle_from_the_leaving_atom": 178}], "other_changing_bonds": [{"atoms": "O4–H18", "length_ang": 1.304, "bond_order": 0.33}, {"atoms": "O11–H18", "length_ang": 1.129, "bond_order": 0.49}]}, {"point": "the products' complex", "molecules": "Si₃H₇PO₆F⁻ + SiH₄O + 3 H₂O", "free_energy_at_25_C_kJ_per_mol": {"ωB97M-V": -15.3, "PBE0-D3(BJ)": -19.3, "r²SCAN-D4": -26.1, "LC-ωPBE-D3(BJ)": -8.2, "ωB97M-V in C-PCM": -16.4}, "energy_without_thermal_terms_by_ωB97M-V_kJ_per_mol": -94.5, "centre": "Si6", "centre's_charge": 2.01, "centre's_neighbours": [{"atoms": "Si6–O11", "group": "OH(Si), which leaves", "length_ang": 3.439, "bond_order": 0, "charge": -0.9, "hydrogen_bonds_accepted": 1}, {"atoms": "Si6–O5", "group": "O(P)", "length_ang": 1.616, "bond_order": 0.73, "charge": -0.99, "hydrogen_bonds_accepted": 0}, {"atoms": "Si6–O7", "group": "O(Si)", "length_ang": 1.591, "bond_order": 0.77, "charge": -1.01, "hydrogen_bonds_accepted": 0}, {"atoms": "Si6–O9", "group": "O(Si)", "length_ang": 1.605, "bond_order": 0.75, "charge": -1.01, "hydrogen_bonds_accepted": 0}, {"atoms": "Si6–F13", "group": "F", "length_ang": 1.609, "bond_order": 0.63, "charge": -0.58, "hydrogen_bonds_accepted": 0}]}], "barrier": {"at_25_C_kJ_per_mol": {"ωB97M-V": 24.1, "PBE0-D3(BJ)": 29.6, "r²SCAN-D4": 19.2, "LC-ωPBE-D3(BJ)": 26.7, "ωB97M-V in C-PCM": 18.5}, "range_over_the_methods_kJ_per_mol": 11.1, "that_range_as_percent_of_ωB97M-V's_barrier": 46, "by_ωB97M-V_it_runs": "from intermediate 1 to saddle 2", "its_parts_by_ωB97M-V_kJ_per_mol": {"energy_in_a_vacuum": -28.0, "the_continuum": 60.8, "zero_point_energy": -9.5, "thermal_enthalpy": -1.3, "minus_T_times_entropy": 2.1}, "the_same_rise_by_the_structures'_B3LYP-D4_kJ_per_mol": 19.2}, "rates": [{"celsius": 25, "barrier_by_ωB97M-V_kJ_per_mol": 24.1, "log10_of_the_rate_per_second_with_1_mol_per_L_of_etchant": {"ωB97M-V": 8.6, "PBE0-D3(BJ)": 7.6, "r²SCAN-D4": 9.4, "LC-ωPBE-D3(BJ)": 8.1, "ωB97M-V in C-PCM": 9.6}}, {"celsius": 80, "barrier_by_ωB97M-V_kJ_per_mol": 24.6, "log10_of_the_rate_per_second_with_1_mol_per_L_of_etchant": {"ωB97M-V": 9.2, "PBE0-D3(BJ)": 8.2, "r²SCAN-D4": 9.7, "LC-ωPBE-D3(BJ)": 8.6, "ωB97M-V in C-PCM": 10.1}}], "net_reaction": {"about": "That bond's reaction with the neutral reagent, between separate molecules in the continuum with no explicit water, each at 1 mol/L but for water, which is pure. Against eight measured equilibria, ωB97M-V's net reactions are 28 kJ/mol (109%) too favourable for the four in which HF replaces a borate's OH, and 6 (47%) off on average for the rest. Against the NBS tables (Wagman et al., J. Phys. Chem. Ref. Data 11, Suppl. 2, 1982), ωB97M-V in SMD hydrates a lone HF 14 kJ/mol (43%) too weakly, and a water 4 kJ/mol (16%) too strongly, which by itself makes the side with HF too high.", "smiles": "F + O=P(O)(O)O[Si](O[SiH3])(O[SiH3])O[SiH3] >> O=P(O)(O)O[Si](F)(O[SiH3])O[SiH3] + O[SiH3]", "free_energy_at_25_C_kJ_per_mol": {"ωB97M-V": -23.6, "PBE0-D3(BJ)": -21.7, "r²SCAN-D4": -27.0, "LC-ωPBE-D3(BJ)": -19.0, "CCSD(T)": -23.1, "ωB97M-V in C-PCM": -20.6}, "energy_without_thermal_terms_by_ωB97M-V_kJ_per_mol": -15.3}, "other_saddles_or_held_points": {"about": "These are the structures' own B3LYP-D4 energies, with no thermal terms, above the reactants' complex. None is on the paths above.", "list": [{"between": ["the products' complex", "an adduct"], "is_a_saddle": true, "energy_kJ_per_mol": 32.4, "changing_bonds_ang": ["Si–O 2.20"]}, {"between": ["intermediate 1", "an adduct"], "is_a_saddle": true, "energy_kJ_per_mol": 33.4, "changing_bonds_ang": ["O–H 1.50", "O–H 1.19", "O–H 1.03", "O–H 1.22"]}]}, "starts_in_the_search": 9789, "series": ["Si(OSiH₃)₂R–OSiH₃, in which what changes is the group R on the centre", "Si(OPO(OH)₂)(OSiH₃)₂–OSiH₃ with each etchant"], "structures_ang": {"the separate cluster": ["O 1.586 0.119 -1.741", "P 0.294 0.840 -2.313", "O -0.358 -0.110 -3.392", "O 0.498 2.179 -2.879", "O -0.641 0.775 -1.058", "Si -0.446 0.424 0.556", "O -1.804 0.864 1.280", "Si -3.263 0.453 1.939", "O -0.187 -1.156 0.706", "Si 0.298 -2.589 0.040", "O 0.787 1.284 1.123", "Si 2.431 1.414 1.262", "H -0.530 -1.027 -3.108", "H 2.381 0.144 -2.303", "H -3.384 1.135 3.246", "H -4.337 0.903 1.026", "H -3.325 -1.017 2.117", "H -0.095 -2.618 -1.389", "H 1.767 -2.717 0.167", "H -0.378 -3.677 0.780", "H 2.941 2.296 0.190", "H 2.716 2.009 2.587", "H 3.048 0.072 1.163"], "the reactants' complex": ["O 2.413 0.561 -0.905", "P 2.238 -0.454 0.294", "O 2.786 -1.821 -0.070", "O 2.792 0.171 1.530", "O 0.655 -0.654 0.432", "Si -0.762 0.145 0.310", "O -1.268 0.596 1.772", "Si -1.198 0.405 3.411", "O -1.824 -0.907 -0.332", "Si -3.343 -1.499 -0.003", "O -0.634 1.411 -0.666", "Si -0.026 2.859 -1.161", "F 1.519 -3.568 -1.064", "O 1.649 2.360 2.709", "O 1.444 -0.236 -3.179", "O -0.338 -2.168 -2.502", "H 2.054 0.244 -1.803", "H 0.973 0.499 -3.602", "H -2.361 -0.414 3.829", "H -1.278 1.739 4.043", "H 0.056 -0.283 3.789", "H -4.326 -0.392 -0.053", "H -3.349 -2.118 1.342", "H -3.642 -2.506 -1.042", "H 0.666 2.679 -2.456", "H -1.161 3.795 -1.328", "H 0.911 3.392 -0.145", "H 1.169 2.834 2.015", "H 2.068 -2.790 -0.623", "H 2.038 1.577 2.251", "H 0.746 -0.914 -2.972", "H -0.937 -1.796 -1.829", "H 0.271 -2.747 -1.995"], "saddle 1": ["O 2.422 0.871 -1.147", "P 2.355 -0.222 -0.032", "O 3.091 -1.473 -0.339", "O 2.887 0.480 1.265", "O 0.830 -0.522 0.215", "Si -0.586 0.252 0.620", "O -1.167 0.005 2.124", "Si -0.804 0.515 3.657", "O -0.899 1.638 -0.173", "Si -0.470 3.231 -0.050", "O -1.607 -0.789 -0.210", "Si -3.017 -1.537 0.205", "F 0.746 1.569 1.736", "O 1.691 -3.265 -1.888", "O 0.942 0.582 -3.192", "O -0.423 -1.643 -2.614", "H 1.826 0.744 -1.983", "H 0.306 1.314 -3.236", "H -1.014 1.969 3.832", "H 0.557 0.114 4.074", "H -1.778 -0.196 4.525", "H -0.870 3.812 1.251", "H -1.242 3.915 -1.118", "H 0.968 3.454 -0.309", "H -3.541 -2.179 -1.023", "H -2.789 -2.575 1.239", "H -4.009 -0.556 0.709", "H 2.222 -2.669 -1.306", "H 2.116 1.056 1.624", "H 1.431 -4.005 -1.320", "H 0.394 -0.238 -3.020", "H -0.863 -1.386 -1.775", "H 0.296 -2.264 -2.343"], "intermediate 1": ["O 2.148 -0.568 2.638", "P 2.197 -0.438 1.160", "O 3.162 -1.541 0.564", "O 2.798 0.971 0.764", "O 0.867 -0.611 0.390", "Si -0.809 -0.106 0.691", "O -0.314 1.404 1.168", "Si -1.081 2.785 1.625", "O -1.014 -1.309 1.814", "Si -2.254 -1.768 2.793", "O -1.154 -0.414 -0.921", "Si -2.615 -0.407 -1.710", "F -2.491 0.382 0.914", "O 2.148 1.945 -1.562", "O 0.969 -0.252 -2.652", "O 3.168 -1.721 -2.040", "H 3.169 -1.617 -0.447", "H 2.538 1.337 -0.145", "H -1.885 2.585 2.855", "H -1.953 3.307 0.545", "H -0.022 3.785 1.906", "H -3.426 -2.234 2.013", "H -2.672 -0.671 3.700", "H -1.753 -2.897 3.614", "H -2.311 -0.860 -3.090", "H -3.571 -1.355 -1.095", "H -3.204 0.949 -1.777", "H 0.213 -0.387 -2.031", "H 1.470 2.630 -1.448", "H 1.693 1.207 -2.040", "H 0.592 -0.244 -3.545", "H 2.348 -1.247 -2.328", "H 3.048 -2.640 -2.325"], "saddle 2": ["O 1.915 -2.715 0.320", "P 1.473 -1.534 -0.478", "O 2.562 -0.388 -0.534", "O 1.053 -1.801 -1.923", "O 0.226 -0.860 0.246", "Si -1.044 0.152 -0.120", "O -2.513 -0.531 -0.362", "Si -3.281 -1.380 -1.551", "O -0.800 1.753 -0.409", "Si -0.762 3.156 0.460", "O -0.647 -0.095 -1.995", "Si -0.666 1.134 -3.141", "F -1.337 0.404 1.536", "O 0.861 0.054 3.258", "O 2.880 0.923 1.684", "O 1.372 -2.642 2.988", "H 2.729 0.094 0.347", "H 0.109 -0.924 -2.122", "H -4.575 -1.826 -0.983", "H -2.485 -2.564 -1.951", "H -3.538 -0.529 -2.736", "H -2.083 3.428 1.075", "H -0.429 4.238 -0.495", "H 0.274 3.087 1.516", "H 0.484 2.049 -2.978", "H -0.560 0.450 -4.452", "H -1.947 1.862 -3.056", "H 0.066 0.190 2.708", "H 1.025 -0.921 3.214", "H 3.707 0.719 2.147", "H 2.152 0.630 2.299", "H 1.604 -2.703 2.027", "H 2.175 -2.912 3.459"], "the products' complex": ["O 2.255 -2.765 1.858", "P 1.881 -1.704 0.881", "O 1.453 -2.398 -0.481", "O 2.856 -0.578 0.632", "O 0.527 -0.972 1.385", "Si -1.085 -1.078 1.453", "O -1.758 -1.594 0.107", "Si -2.204 -2.217 -1.347", "O -1.695 0.333 1.917", "Si -1.652 1.639 2.931", "O -0.318 1.184 -1.022", "Si -1.750 1.997 -1.098", "F -1.434 -2.152 2.598", "O 1.061 -0.713 -2.428", "O 1.735 1.883 0.477", "O 3.647 0.095 -1.887", "H 1.278 -1.758 -1.252", "H 2.167 0.998 0.605", "H -1.880 -1.254 -2.420", "H -3.664 -2.459 -1.313", "H -1.485 -3.491 -1.572", "H -2.884 2.423 2.706", "H -0.456 2.458 2.627", "H -1.592 1.165 4.334", "H -1.867 2.944 0.040", "H -2.869 1.028 -1.057", "H -1.840 2.763 -2.368", "H 1.970 -0.330 -2.412", "H 0.495 -0.023 -2.008", "H 0.423 1.498 -0.422", "H 1.456 2.162 1.362", "H 3.800 1.052 -1.876", "H 3.427 -0.139 -0.951"]}, "run_times": ["search by a learned potential (OrbMol-v2) plus a model of solvation (33 atoms): 689 s on 32 vCPUs (AMD EPYC).", "convergence of saddles, with the descents to their ends, by B3LYP-D4 in C-PCM water, in PySCF, 4 runs (33 atoms): 1,412 to 1,759 s each on 16 vCPUs (AMD EPYC, Intel Xeon).", "relaxation of the lowest candidates by B3LYP-D4 in C-PCM water, in PySCF, 4 runs (33 atoms): 126 to 907 s each on 16 vCPUs (AMD EPYC).", "vibrations by B3LYP-D4 in C-PCM water, in PySCF, 5 runs (33 atoms): 1,238 to 1,701 s each on 32 vCPUs (AMD EPYC).", "def2-TZVPD single points in PySCF, in four functionals in SMD water, and in ωB97M-V also in C-PCM and a vacuum, 7 runs (33 atoms): 1,124 to 2,820 s each on 8 vCPUs (AMD EPYC, Intel Xeon).", "search by a learned potential (OrbMol-v2) plus a model of solvation, 3 runs (10 to 23 atoms): 170 to 487 s each on 16 vCPUs (AMD EPYC, Intel Xeon).", "relaxation of the lowest candidates by B3LYP-D4 in C-PCM water, in PySCF, 2 runs (19 to 23 atoms): 430 to 603 s each on 8 vCPUs (AMD EPYC).", "vibrations by B3LYP-D4 in C-PCM water, in PySCF, 2 runs (19 to 23 atoms): 484 to 815 s each on 16 vCPUs (AMD EPYC).", "relaxation of the lowest candidates by B3LYP-D4 in C-PCM water, in PySCF, 3 runs (2 to 10 atoms): 12 to 149 s each on 4 vCPUs (AMD EPYC, Intel Xeon).", "vibrations by B3LYP-D4 in C-PCM water, in PySCF, 3 runs (2 to 10 atoms): 7 to 75 s each on 4 vCPUs (AMD EPYC, Intel Xeon).", "search by a learned potential (OrbMol-v2) plus a model of solvation, 2 runs (2 to 6 atoms): 11 to 18 s each on 4 vCPUs (AMD EPYC).", "def2-TZVPD single points in PySCF, in four functionals in SMD water, and in ωB97M-V also in C-PCM and a vacuum, 5 runs (2 to 23 atoms): 11 to 795 s each on 4 vCPUs (AMD EPYC, Intel Xeon)."]}